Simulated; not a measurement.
{"material": "amorphous Sb₁₃Se₄₈Te₃₉", "nominal_atomic_percent": {"Sb": 13.0, "Se": 48.0, "Te": 39.0}, "how_its_cells_were_made": "A learned potential (a NEP) cooled 6 melts of about 100 atoms (starting temperature 1200 K) at 0.7 K/ps, under 0.3 GPa, and another, PET-MAD, annealed them. VASP, in r²SCAN+rVV10 without spin, then relaxed each glass's atoms and volume at 0 K. The melts were cooled under a load, which was chosen to bring six trial glasses near their measured densities. So fast a quench leaves more disorder than a real glass has, and the composition may really crystallise or unmix.", "cells": 6, "density": {"method": "The volume that VASP's r²SCAN+rVV10 gave after the learned potential's quench.", "known_error": "It was about 4% under the measured density in 32 chalcogenide glasses and films.", "g_per_cm3": 5.27}, "thermal_conductivity": {"method": "Calculated by the harmonic theory of Allen and Feldman, in r²SCAN+rVV10 without spin, by our plane-wave PAW DFT code. That relaxed each cell's atoms again at its volume, to 0.003 eV/Å, and found its force constants by perturbation theory, at 300 eV and Γ. They were interpolated to 4×4×4 wavevectors, with the long-ranged forces of the Born charges. Those forces are left out in cells 1, 2, 3 and 6, where the filled and empty levels at that k-point, which may be a defect's, lie within 0.5 eV, and the levels there are smeared by 0.05 eV. A mode's diffusivity sums its couplings to the others by the heat flux, and we gave that sum's delta function a Gaussian's standard deviation of 0.28 to 0.31 meV, which is four spacings of the lower half of the modes. The modes have Bose–Einstein statistics, and the structure is frozen at every temperature. Anharmonicity, the long free paths of sound waves, any electrons' heat and a film's interfaces are left out.", "known_error": "It usually reads low, and it failed its check on changes. For about 35 chalcogenide glasses and films at room temperature, it gave a median of about 0.75 of the measured value, and 0.6 to 1.15 for eight in ten. Most bulk selenides read about 0.7, as did Ge₂Sb₂Te₅, the best-measured film, while one laboratory's films and two Te-rich glasses mostly read high. It followed the changes among bulk Ge–Ga–Se glasses, but among like tellurides it did worse than assuming none. Other temperatures are unchecked, and many such glasses soften or crystallise below 600 K.", "numerical_tests": "In tests on about ten chalcogenide cells, another k-point moved the value at 300 K by up to 4%, and the recommended 500 eV by about 1% at most. Leaving out the Born charges' forces lowered it by 2 to 6%. VASP's force constants, with our own sum, gave 7% more in one cell. Twice the atoms moved GeSe₂'s by −1 ± 3%.", "cautions": ["Some of these results are doubtful; see the notes after them."], "at_300_k_w_per_m_k": 0.151, "its_standard_error_over_the_cells": 0.001, "by_cell_at_300_k_w_per_m_k": {"1": 0.151, "2": 0.149, "3": 0.153, "4": 0.152, "5": 0.153, "6": 0.147}, "thermal_diffusivity_at_300_k_mm2_per_s": 0.122, "by_temperature_w_per_m_k": {"100 K": 0.141, "150 K": 0.147, "200 K": 0.149, "250 K": 0.15, "300 K": 0.151, "400 K": 0.151, "500 K": 0.152, "600 K": 0.152}, "notes_on_the_results": {"cautions": ["In cells 1, 2, 3, 5 and 6, some interpolated modes away from Γ are imaginary, and are left out."]}}, "minimum_thermal_conductivity": {"method": "Cahill and Pohl's formula, for comparison, with the speeds of sound from Voigt's averages of VASP's r²SCAN+rVV10 elastic constants. For those a learned potential proposed how the ions follow a strain.", "known_error": "It reads high. For about 35 chalcogenides, the value at 300 K was a median 1.3 times the measured one, and 1.1 to 2.1 for eight in ten. Such cells' Young's moduli average about 14% under the measured ones, so the speeds are probably a little low.", "longitudinal_and_transverse_speeds_km_per_s": [2.16, 1.16], "at_300_k_w_per_m_k": 0.24, "at_high_temperature_w_per_m_k": 0.24}, "thermodynamics": {"method": "Our harmonic sums over the same r²SCAN+rVV10 modes of our DFT code, at constant volume.", "known_error": "They weren't checked against measurements. They leave out anharmonicity, expansion, the glass transition and the configurational entropy.", "heat_capacity_j_per_g_k": {"100 K": 0.193, "150 K": 0.216, "200 K": 0.226, "250 K": 0.231, "300 K": 0.234, "400 K": 0.237, "500 K": 0.238, "600 K": 0.239}, "vibrational_entropy_at_300_k_j_per_k_and_mole_of_atoms": 47.8, "zero_point_energy_mev_per_atom": 19.7}, "vibrations": {"method": "Our sums over the same harmonic r²SCAN+rVV10 modes and Allen–Feldman diffusivities of our DFT code, with the cells pooled. A participation ratio is 1 where all atoms share a mode's energy equally.", "known_error": "They weren't checked against measurements. In four cells of various glasses, VASP's wavenumbers agreed within about 5 cm⁻¹ (root mean square). So small a cell describes the lowest band poorly, and overstates a localised mode's participation ratio.", "columns": ["per cent of the modes", "their mean diffusivity in mm²/s", "per cent of the conductivity at 300 K", "their mean participation ratio at Γ", "per cent of the infrared intensity at Γ, by the Born charges of cells 4 and 5"], "by_wavenumber_per_cm": {"0 to 20": [3.8, 0.478, 15.1, 0.45, 0.8], "20 to 40": [11.9, 0.26, 25.9, 0.48, 4.4], "40 to 60": [14.5, 0.182, 22.2, 0.48, 6.6], "60 to 80": [13.7, 0.133, 15.2, 0.44, 9.2], "80 to 100": [12.3, 0.099, 10.1, 0.37, 11.0], "100 to 120": [8.0, 0.06, 4.0, 0.23, 12.8], "120 to 140": [4.4, 0.036, 1.3, 0.12, 10.4], "140 to 160": [5.7, 0.037, 1.7, 0.12, 13.8], "160 to 180": [6.1, 0.029, 1.4, 0.13, 12.8], "180 to 200": [7.9, 0.031, 1.9, 0.16, 9.4], "200 to 220": [8.0, 0.019, 1.2, 0.12, 7.0], "220 to 240": [2.5, 0.005, 0.1, 0.05, 0.7], "240 to 260": [0.8, 0.001, 0.0, 0.02, 1.0], "260 to 280": [0.4, 0.0, 0.0, 0.02, 0.0]}}, "run_times": ["r²SCAN+rVV10 relaxation, perturbation theory and Allen–Feldman sums in our DFT code, 4 runs (97 to 103 atoms): 1,014 to 3,792 s each on 16 vCPUs (AMD EPYC).", "r²SCAN+rVV10 relaxation, perturbation theory with a field and Allen–Feldman sums in our DFT code, 2 runs (97 to 103 atoms): 1,169 to 3,207 s each on 16 vCPUs (AMD EPYC)."]}